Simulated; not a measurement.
{"formula": "SrNiPuS3", "space_group": "Cmcm", "property": "Bader charges", "method": {"name": "r²SCAN, with Bader's analysis of the density", "program": "our DFT code", "known_error": "In our tests on over 100 crystals, our DFT code's and VASP's mean charges of an element differed by 0.01 e in the median, and by about 0.3 e at most, in perchlorates, where our DFT code's match a calculation with all the electrons."}, "notes": ["A Bader charge is not an oxidation state: in a salt it's usually smaller, and in an alloy it also counts how the atoms share the space.", "Our own script averages the atoms' charges, and gives any maximum of the density on a bond between two like atoms of a non-metal or metalloid to those atoms.", "Electrons between the atoms, as in an electride, count as an atom's unless the density has a maximum there.", "The values leave out spin–orbit coupling.", "The remaining notes are on the crystal's structure and ground state.", "A partly filled 5f shell has several states in r²SCAN, and a calculation can end in one that is up to 0.1 eV per atom above the lowest, with another gap and another ranking of the magnetic orders. In our tests, r²SCAN's volumes for metals with moments on plutonium ran from 6% too small to 10% too large.", "The ground state's moments on plutonium are the spins alone, without the orbital moments that spin–orbit coupling brings. The real moments on plutonium, and their order, may be quite different, and in many such metals they vanish.", "DFT can miss strong correlation in the 5f bands of plutonium, so the real states at the Fermi level may be quite different.", "Without a U, r²SCAN can turn an insulating sulfide or selenide with moments into a metal, as r²SCAN did GaV₄S₈ in our tests, though most such metals had no gap in HSE06 either.", "r²SCAN can give a metal moments that are too large, or that the real one lacks, and can choose the wrong order."], "caution": "The crystal's structure or ground state is in some doubt; see the notes after the results.", "values": {"mean_charges_e": {"Sr": 1.54, "Ni": 0.31, "Pu": 1.77, "S": -1.21}, "mean_basin_volumes_Å3": {"Sr": 18.6, "Ni": 13.1, "Pu": 18.9, "S": 26.2}}, "structure": {"cell": {"a": 3.9, "b": 13.014, "c": 10.184}, "sites": [["Sr", "4c", 0, 0.2555, 0.25], ["Ni", "4c", 0, 0.5261, 0.25], ["Pu", "4a", 0, 0, 0], ["S", "4c", 0, 0.9288, 0.25], ["S", "8f", 0, 0.3628, 0.5766]], "relaxed_in": "r²SCAN", "starting_structure": "a calculated one from the Alexandria database"}, "ground_state": {"method": "r²SCAN", "program": "our DFT code", "energy_above_hull_meV_per_atom": 20, "magnetic_order": "ferrimagnetic", "kind_of_order_is_decided_in_this_method": false}, "notes_on_the_results": {"notes": ["The remaining notes are on the crystal's structure and ground state.", "The magnetic order is undecided, since the lowest states are too close to rank with confidence."]}, "run_times": {"this_property": ["Our DFT code, r²SCAN single point with Bader charges (12 atoms, 432 k-points, spin-polarised): 2.1 min on 16 vCPUs (Intel Xeon)."]}}